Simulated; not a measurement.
{"step": "cyclo[CH2CH2CH2CHCH2CH2CHCH]* → cod* + H*", "abbreviations": {"cod": "1,5-cyclooctadiene, C8H12"}, "face": "PtSi(011)", "about": "Part of a network of reactions for the thermal atomic layer deposition of PtSi on itself. The slab was cut from the crystal at rev-vdW-DF2's lattice (a = 5.657, b = 3.626, c = 5.967 Å), and is 8.2 Å thick, with its lowest 50% of atoms held and Si outermost. In rev-vdW-DF2 it had the lowest surface energy of 37 endings of 9 low-index faces that aren't polar, each in its smallest cell, at chemical potentials midway between those of the film's equilibria with its two neighbouring solids. In rev-vdW-DF2's tests of this slab with Cl, CO and an adatom, a finer k-mesh than the energies' moved an energy of adsorption by up to 0.02 eV (1.4%), and more held layers by 0.11 eV (9.7%), where the percentages are of those energies' mean size.", "method": "Plane-wave PAW DFT in our DFT code. rev-vdW-DF2 made the structures and vibrations, from starts that learned potentials proposed, and r²SCAN+rVV10, optB88-vdW and RPBE are single points on those structures. optB88-vdW is close kin to rev-vdW-DF2, so their agreement shows little, and RPBE has no dispersion, so it binds large fragments too weakly. A star marks what is adsorbed. Each fragment is alone in its cell on a clean face, where a film that grows is crowded and rough. Energies are electronic, with no zero-point energy unless they say so. The slab is Pt48Si48, with its lowest 48 atoms held, in a cell of 1.58 nm² by 25 Å, with a dipole correction. Its k-mesh is 2×2 shifted for structures and 2×2 shifted for energies, which are extrapolated from a Gaussian smearing of 0.2 eV. Each energy had a search for lower electronic states. rev-vdW-DF2's also tested for a magnet, and the other methods have spin only where it found one. Wavenumbers are with the slab held still, so by the reduced mass the stretch of a bond to one of its atoms is too low, by up to about half where that atom is much the lighter. Reactants and products are each at their lowest found, and apart, from runs that aren't among those timed here. Atoms count as bonded within 1.22 times the sum of their covalent radii plus 0.1 Å, and hollows of different stacking aren't told apart.", "search": "The learned potential PET-MAD began 18 scans and 40 guesses with the bonds half made, and refined the lowest, which it also tried at 24 other places. Another learned potential climbed from 32 copies of the lowest tops. DFT tried 3 of the lowest paths, and a lower one may exist. Moves between sites and conformers are taken to be faster than the step. One calculator jumped between all these structures, which is the likely cause of any warning on its trajectory's energy.", "known_errors": ["Against 15 barriers of small molecules on Ru, Rh, Ir and NiAl, derived from measurements (three are those of functionals that match molecular beams, one of them RPBE), the mean absolute error was 0.41 eV (46% of the mean size) in rev-vdW-DF2, 0.50 (55%) in r²SCAN+rVV10, 0.35 (39%) in optB88-vdW and 0.16 (18%) in RPBE. On average rev-vdW-DF2 put the 7 from the gas 0.56 eV (77%) too low, the 5 splittings on the surface 0.29 eV (31%) too low and the 3 recombinations 0.28 eV (22%) too high. In rev-vdW-DF2, 29 differences between them of over 0.2 eV (0.87 on average) were 58% off, and 86% had the right sign. So rev-vdW-DF2 missed our pass mark (0.2 eV and 25%, with differences under 50% off and 85% right in sign). RPBE met it. Trends between faces are barely tested. No measured case had a halogen, a precursor or a large ligand, or was on Mo or a silicide.", "A random 162 steps were searched again on PET-MAD alone, about three times as hard and from another seed. In rev-vdW-DF2 its top was over 0.1 eV lower (about 14% of a typical barrier) in 24, and that much higher in 11. Only 10 of the lower ones were converged saddles that lead to the products, and those were at most 0.5 eV lower.", "As a test of the program alone, VASP made r²SCAN+rVV10 single points on the same structures for 1099 steps of smaller fragments without spin. Its barriers differed from our DFT code's by a mean 0.004 eV (0.6% of their mean size), and by at most 0.03."], "outcome": "The top is a saddle that was converged on DFT's forces, with a negative curvature along its mode. DFT relaxations from its two sides gave the structures before and after it. Those could stop at 0.05 eV/Å, so either may be a shelf and no true minimum.", "top_above_the_reactants_eV": {"rev-vdW-DF2": 1.89, "r²SCAN+rVV10": 1.95, "optB88-vdW": 1.84, "RPBE": 1.8, "range": "0.15 eV, 8% of their mean size (0.11 eV without RPBE)"}, "reaction_energy_eV": {"rev-vdW-DF2": 0.19, "r²SCAN+rVV10": 0.16, "optB88-vdW": 0.13, "RPBE": -0.4, "range": "0.59 eV, 268% of their mean size (0.06 eV without RPBE)", "signs": "differ, but only by RPBE's"}, "rates": {"about": "By transition-state theory, at kT/h over the highest in free energy of the top and the two sides, with no tunnelling, diffusion or count of equivalent paths. Where two fragments meet, a constant is per site, and is to be multiplied by both coverages. The adsorbate's atoms vibrate harmonically on a rigid slab, with imaginary modes and those under 50 cm⁻¹ raised to that, which understates the entropy of what is loosely bound.", "°C": [200, 300, 400], "forward": {"rev-vdW-DF2_zero_point_change_to_the_top_eV": -0.12, "rev-vdW-DF2_prefactor_over_the_top_at_300_°C_per_s": "1.3e+13", "log10_rate_constant_per_s": {"rev-vdW-DF2": [-5.8, -2.4, -0.1], "r²SCAN+rVV10": [-6.5, -3.0, -0.6], "optB88-vdW": [-5.3, -2.0, 0.3], "RPBE": [-4.8, -1.6, 0.6], "range": [1.7, 1.4, 1.2], "range_without_RPBE": [1.2, 1.0, 0.9]}}, "backward": {"rev-vdW-DF2_zero_point_change_to_the_top_eV": 0.0, "rev-vdW-DF2_prefactor_over_the_top_at_300_°C_per_s": "1.4e+12", "log10_rate_constant_per_s": {"rev-vdW-DF2": [-5.9, -2.7, -0.5], "r²SCAN+rVV10": [-6.9, -3.6, -1.3], "optB88-vdW": [-6.1, -2.9, -0.7], "RPBE": [-11.2, -7.2, -4.3], "range": [5.3, 4.5, 3.8], "range_without_RPBE": [1.0, 0.9, 0.8]}}}, "in_rev-vdW-DF2": {"apart": {"cyclo[CH2CH2CH2CHCH2CH2CHCH]*": "C to 1 Pt; C to 1 Si (×2)", "cod*": "C to 1 Si (×2)", "H*": "H to 1 Si"}, "along_the_path": {"before": {"eV_against_the_top_on_the_structures_mesh": -1.51, "parting_C11–H13_Å": 1.1, "bonded": "C to 1 Si (×3)"}, "top": {"eV_against_the_top_on_the_structures_mesh": 0.0, "parting_C11–H13_Å": 1.16, "bonded": "C to 1 Si (×2)"}, "after": {"eV_against_the_top_on_the_structures_mesh": -0.3, "parting_C11–H13_Å": 2.12, "bonded": "C to 1 Si (×2); H to 1 Pt"}}, "at_the_top": {"bonds_to_the_slab_Å": {"C1–Si(s)": [1.99], "C3–Si(s)": [1.96]}, "own_bonds_Å": {"C1–C3": 1.57, "C3–C5": 1.54, "C5–C8": 1.54, "C8–C11": 1.53, "C11–H13": 1.16, "C11–C14": 1.45, "C14–C16": 1.48, "C1–C19": 1.53, "C16–C19": 1.57}, "bader_charge_e": -0.88, "bader_charges_e": {"C1": -0.54, "C3": -0.58, "C5": 0.05, "C8": 0.04, "C11": -0.04, "C14": -0.06, "C16": 0.04, "C19": 0.05}, "work_function_eV": {"clean": 5.07, "with_it": 4.29}, "moment_of_the_cell_μB": 0.43, "largest_move_of_a_slab_atom_Å": 0.26, "wavenumbers_cm-1": "62i 67 93 119 151 183 214 232 280 306 343 409 493 552 573 636 657 708 755 780 815 849 885 924 961 986 1018 1056 1066 1078 1102 1124 1142 1169 1185 1211 1224 1244 1260 1269 1284 1309 1320 1334 1351 1398 1421 1425 1437 1450 2168 2833 2879 2896 2903 2905 2912 2919 2942 2946 2952 2990 3060", "structure_Å": "C1 0.00 0.00 1.69; H2 -1.03 0.33 1.43; C3 0.84 1.32 1.76; H4 0.12 2.11 2.05; C5 1.95 1.35 2.83; H6 1.48 1.10 3.80; H7 2.29 2.39 2.94; C8 3.20 0.48 2.62; H9 3.72 0.37 3.59; H10 3.91 1.02 1.97; C11 3.04 -0.90 1.99; H12 4.04 -1.37 1.86; H13 2.81 -0.71 0.87; C14 2.09 -1.89 2.46; H15 2.23 -2.92 2.12; C16 1.08 -1.60 3.49; H17 0.73 -2.53 3.95; H18 1.55 -0.99 4.28; C19 -0.18 -0.81 2.97; H20 -0.57 -0.18 3.78; H21 -0.96 -1.56 2.76; Si(s) 0.30 -1.13 0.07; Si(s) 1.42 1.90 -0.03"}}, "run_times": ["a search for a fragment's poses with the learned potential PET-MAD (117 atoms): 607 s on 16 vCPUs (AMD EPYC).", "a search for a step's saddles with the learned potential PET-MAD (117 atoms): 1,813 s on 16 vCPUs (AMD EPYC).", "rev-vdW-DF2 search for a saddle and its ends in our DFT code, with the learned potential PET-MAD choosing the steps (117 atoms): 3,738 s on 16 vCPUs (Intel Xeon).", "rev-vdW-DF2 relaxation of a slab in our DFT code (96 atoms): 43 s on 16 vCPUs (AMD EPYC).", "rev-vdW-DF2 single point on a slab in our DFT code, with a search for lower electronic states, 3 runs (96 to 117 atoms): 25 to 1,405 s each on 16 vCPUs (AMD EPYC, Intel Xeon).", "r²SCAN+rVV10 single point on a slab in our DFT code, with a search for lower electronic states, 2 runs (96 to 117 atoms): 137 to 519 s each on 16 vCPUs (AMD EPYC).", "optB88-vdW single point on a slab in our DFT code, with a search for lower electronic states, 2 runs (96 to 117 atoms): 42 to 471 s each on 16 vCPUs (AMD EPYC, Intel Xeon).", "RPBE single point on a slab in our DFT code, with a search for lower electronic states, 2 runs (96 to 117 atoms): 25 to 204 s each on 16 vCPUs (AMD EPYC).", "searches for saddles and their ends with a learned potential, and not DFT (117 atoms): 26 s on one shared H100.", "rev-vdW-DF2 force constants of an adsorbate by finite differences in our DFT code, 4 runs (117 atoms): 595 to 1,290 s each on 16 vCPUs (AMD EPYC, Intel Xeon)."]}